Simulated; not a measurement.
{"formula": "YAuIn2", "space_group": "Cmcm", "property": "relaxed structure and formation energy", "method": {"name": "r²SCAN", "program": "our DFT code", "known_error": "On alloys and other crystals with few anions or none in our tests, it missed measured formation enthalpies by 0.05 eV per atom and volumes by 1.5% on average. Its competing phases and elements may have used any of our builds. Put on one zero, their energies agreed within 0.13 meV per atom in nine of ten, but about one magnetic run in fifty ended in another state."}, "notes": ["A learned potential took the relaxation's first steps, and DFT finished it. No distortion of lower symmetry was looked for, except any that an order of spins or orbitals brings, so the crystal may be unstable against one.", "The values with spin–orbit coupling rest on a further run, with no atom moved. All the others leave it out. In our tests on six compounds, our DFT code and VASP differed by 0.01 eV per atom on average in the coupling's effect on the formation energy.", "The hull is built from a list of measured and predicted phases of these elements, in the same method. Most of those were relaxed by a learned potential and then loosely by DFT, which in a few left the potential's cell as it was.", "In our tests the cohesive energies of 22 transition metals missed by 0.4 eV per atom on average, and a compound carries its elements' errors in proportion.", "The states at the Fermi level are averaged over about 0.1 eV.", "The formation energy is relative to hcp Y (ferromagnetic in r²SCAN, unlike the real metal; the moments lower that metal by about 40 meV per Y atom), fcc Au and tetragonal In."], "structure": {"cell": {"a": 4.555, "b": 10.878, "c": 7.39}, "sites": [["Y", "4c", 0, 0.078, 0.25], ["Au", "4c", 0, 0.7915, 0.25], ["In", "8f", 0, 0.3705, 0.0479]], "relaxed_in": "r²SCAN", "before_relaxation": {"source": "a guess, made by putting other elements into a known structure and scaling its cell", "space_group": "Cmcm", "cell": {"a": 4.692, "b": 10.976, "c": 7.363}, "sites": [["Y", "4c", 0, 0.0749, 0.25], ["Au", "4c", 0, 0.7912, 0.25], ["In", "8f", 0, 0.3723, 0.0499]]}}, "values": {"formation_energy_eV_per_atom": -0.632, "energy_above_hull_meV_per_atom": 47, "cohesive_energy_eV_per_atom": 3.72, "band_gap_eV": 0.0, "states_at_fermi_level_per_eV_per_atom": 0.4, "unenhanced_sommerfeld_coefficient_mJ_per_K2_per_mol_of_atoms": 0.95, "density_g_per_cm3": 9.35, "volume_Å3_per_atom": 22.89, "magnetic_order": "none", "formation_energy_with_spin_orbit_eV_per_atom": -0.65, "band_gap_with_spin_orbit_eV": 0.0, "states_at_fermi_level_with_spin_orbit_per_eV_per_atom": 0.41, "dimensions_of_bonding": 3, "is_polar": false, "nearest_neighbours_Å": {"Au–In": 2.82, "Y–Au": 3.12}, "neighbours": {"Y": "3 Au (1 at 3.12 and 2 at 3.25 Å) and 10 In (4 at 3.22, 2 at 3.51 and 4 at 3.54 Å)", "Au": "6 In (2 at 2.82 and 4 at 2.86 Å) and 3 Y (1 at 3.12 and 2 at 3.25 Å)", "In": "3 Au (1 at 2.82 and 2 at 2.86 Å), 2 In at 2.91 and 2.99 Å and 5 Y (2 at 3.22, 1 at 3.51 and 2 at 3.54 Å)"}, "lowest_mixture_of_other_formulas": [{"formula": "YAuIn", "space_group": "P-62m", "share_of_atoms": 0.562, "formation_energy_eV_per_atom": -0.868, "structure_is_from": "the Materials Project"}, {"formula": "YIn3", "space_group": "Pm-3m", "share_of_atoms": 0.25, "formation_energy_eV_per_atom": -0.528, "structure_is_from": "the Materials Project"}, {"formula": "AuIn2", "space_group": "Fm-3m", "share_of_atoms": 0.188, "formation_energy_eV_per_atom": -0.312, "structure_is_from": "the Materials Project"}], "energy_above_that_mixture_meV_per_atom": 47}, "notes_on_the_results": {"notes": ["Another structure of this formula, one from Alexandria in space group I4/mmm, lies 12 meV per atom below the crystal. That structure has a formation energy of −0.644 eV per atom and 23.0 Å³ per atom, and is listed with 8 atoms in its primitive cell. On its own mesh of k-points, that structure's gap is zero in r²SCAN.", "No lower state came from starting with parallel or opposed spins."]}, "run_times": {"relaxation_and_ground_state": ["The learned potential PET-MAD, first guess at the structure, which DFT may not use (8 atoms): 10 s on 4 vCPUs (AMD EPYC).", "Our DFT code, r²SCAN single point, 7 runs (8 atoms): from 12 s (192 k-points, light settings) to 46 s (192 k-points, spin-polarised, light settings) on 4 vCPUs (Intel Xeon), summing to 2.8 min.", "Our DFT code, r²SCAN single point, 4 runs (16 atoms, 96 k-points, spin-polarised, light settings): 11 to 23 s each on 16 vCPUs, summing to 67 s.", "Our DFT code, r²SCAN relaxation (8 atoms, 240 k-points, 5 steps): 6 s on 16 vCPUs (AMD EPYC).", "Our DFT code, r²SCAN single point with band energies (8 atoms, 240 k-points, bands at 217 k-points): 6 s on 16 vCPUs (AMD EPYC).", "Our DFT code, r²SCAN single point with density of states (8 atoms, 108 k-points, 864-point k-mesh for the density of states): 25 s on 4 vCPUs (Intel Xeon).", "Our DFT code, r²SCAN+SOC single point with density of states (8 atoms, 108 k-points, 864-point k-mesh for the density of states): 20 s on 16 vCPUs (AMD EPYC).", "Together these used 40 vCPU-minutes."]}}